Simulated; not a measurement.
{"formula": "BaYAgSe2S", "space_group": "Cmcm", "property": "dielectric response", "method": {"name": "r²SCAN perturbation theory for the field, and r²SCAN+rVV10 finite displacements for the vibrations, at 0 K", "program": "dft", "known_error": "In our tests against measurements, in r²SCAN, electronic permittivities over 5, in transition metals' compounds, were typically 16% too high (12 crystals), and static ones under 20 in those compounds were 13% off (10, mostly measured at room temperature)."}, "notes": ["The indices and the reflectance, at normal incidence, hold well below the gap and above the vibrations, and the polarisability is by Clausius and Mossotti's relation. A single permittivity is a mean over directions, and the single index and the reflectance follow from the mean electronic permittivity. The principal indices are listed lowest first, and the birefringence is their spread.", "Tensors have x along a and y in the plane of a and b, and a Born tensor is that of the atom at its site's listed position, with a row for each direction of the field.", "The listed frequencies are harmonic, at Γ and transverse, with each degenerate set given once. Stability away from Γ wasn't calculated.", "The remaining notes are on the crystal's structure and ground state.", "r²SCAN+rVV10 puts Cu's and Ag's filled d levels too high, so such a compound's gap is typically 0.6 to 1.1 eV too narrow, and can close."], "structure": {"cell": {"a": 4.218, "b": 13.945, "c": 10.44}, "sites": [["Ag", "4c", 0, 0.4714, 0.25], ["Ba", "4c", 0, 0.7413, 0.25], ["Y", "4a", 0, 0, 0], ["Se", "8f", 0, 0.361, 0.0488], ["S", "4c", 0, 0.0733, 0.25]], "relaxed_in": "r²SCAN+rVV10", "starting_structure": "a calculated one from the Open Quantum Materials Database"}, "values": {"static_permittivity": 14.7, "electronic_permittivity": 6.42, "ionic_permittivity": 8.3, "refractive_index": 2.53, "principal_refractive_indices": [2.46, 2.557, 2.581], "birefringence": 0.121, "reflectance_below_the_gap": 0.188, "electronic_polarisability_Å3_per_formula_unit": 23.6, "static_permittivity_tensor": [[15.5, 0, 0], [0, 12.7, 0], [0, 0, 15.9]], "electronic_permittivity_tensor": [[6.66, 0, 0], [0, 6.05, 0], [0, 0, 6.54]], "born_charges_e": [{"site": "Ag", "mean": 0.56, "tensor": [[0.58, 0, 0], [0, 0.53, 0], [0, 0, 0.58]]}, {"site": "Ba", "mean": 2.92, "tensor": [[2.54, 0, 0], [0, 3.45, 0], [0, 0, 2.77]]}, {"site": "Y", "mean": 3.74, "tensor": [[4.45, 0, 0], [0, 2.59, -0.16], [0, -0.1, 4.18]]}, {"site": "Se", "mean": -2.38, "tensor": [[-2.67, 0, 0], [0, -2.26, 0.17], [0, 0.29, -2.21]]}, {"site": "S", "mean": -2.46, "tensor": [[-2.22, 0, 0], [0, -2.04, 0], [0, 0, -3.12]]}], "infrared_active_frequencies_cm-1": [61, 67, 83, 85, 88, 102, 103, 138, 142, 154, 182, 186, 195, 216, 239, 256], "permittivity_that_each_adds": [0.0, 0.07, 0.23, 0.0, 0.68, 0.31, 1.56, 2.4, 0.01, 1.43, 0.18, 0.34, 0.0, 0.52, 0.3, 0.27], "other_optical_frequencies_cm-1": [55, 61, 64, 74, 74, 86, 92, 118, 122, 134, 134, 148, 178, 185, 239, 254, 255], "highest_polar_longitudinal_frequency_cm-1": 279}, "ground_state": {"method": "r²SCAN+rVV10", "program": "dft", "energy_above_hull_meV_per_atom": 0, "magnetic_order": "none"}, "notes_on_the_results": {"notes": ["Of the 8.30 that the ions add to the mean permittivity, 2.40 comes from the vibration at 138 cm⁻¹ (kinetic energy 61% Y and 36% Se), 1.56 from that at 103 cm⁻¹ (66% Ba and 28% Se) and 1.43 from that at 154 cm⁻¹ (42% Y, 41% Se and 12% Ag). The lowest vibration that adds 0.1 or more is at 83 cm⁻¹ (70% Ba and 17% Y), and adds 0.23. The polar vibrations' mean frequency, weighted by what each adds and taken over inverse squares, is 126 cm⁻¹.", "The lowest optical vibration's kinetic energy is 57% Ag and 35% Ba, and the highest one's 91% S.", "The structure's symmetry forbids piezoelectricity."]}, "run_times": {"this_property": ["r²SCAN+rVV10 finite-difference Γ-point phonons with their ground state (12 atoms, 81 k-points): 88 s on 16 vCPUs (AMD EPYC).", "r²SCAN DFPT permittivity and Born charges with their ground state (12 atoms, 81 k-points, further k-points of its own for the field's response): 60 s on 16 vCPUs (AMD EPYC).", "Together these used 39 vCPU-minutes."]}}